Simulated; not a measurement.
{"material": "amorphous Ge₀.₆Mg₀.₄O₁.₆ on GaN", "family": "amorphous insulators on GaN and silicon carbide", "design": {"channel": "GaN", "host": "Ge", "guest": "Mg", "share": 0.4, "nitrogen": 0}, "what": "one periodic stack of amorphous Ge₀.₆Mg₀.₄O₁.₆ and GaN(0001), with two interfaces", "formula": "Ga120Mg19Ge29H18N120O86", "method": "Quenched from the melt with the learned potential PET-MAD, and partly relaxed in r²SCAN with the channel's inner planes held. The barriers use this stack's line-up, HSE06 edges for the channel, and dielectric-dependent PBE0 edges for the vibrating glass. The channel is two mirrored halves, whose backs are capped with hydrogen and face each other across a gap.", "check_against_measurements": {"summary": "Barriers for holes were compared with 18 photoemission values from three groups, mostly of simple oxides on GaN. A change of insulator within one group's values was 0.63 eV off, against 1.03 eV for predicting no change, but among the metal oxides alone it was hardly better than predicting no change. Barriers for electrons failed the same check (1.6 eV off, no better than no change), and oxynitrides, the interface's own dipole and the other properties are unchecked.", "properties": {"barrier for holes": {"bar": "missed, with an error in a change of 0.63 eV, where 0.5 was allowed and predicting no change gives 1.03", "least_change_taken_as_resolved": "0.65 eV"}}, "failed": {"barrier for electrons": "an error in a change of 1.63 eV, against a bar of 0.50 and 1.60 for predicting no change"}}, "caveats": ["The hybrid's gaps of these glasses can miss those of real films by about 2 eV either way. Silica's is 9.9 eV against a measured 8.9 (Afanas'ev and Stesmans, 2000), and MgO's barriers on GaN are 2.3 eV for holes and 0.1 for electrons, against a measured 1.2 and 2.8 (Supardan and colleagues, 2019)."], "caution": "Some of these results are doubtful; see the notes after them.", "quench_ps": 14.1, "barriers_ev": {"electrons": 1.474, "holes": 1.473}, "r2scan_gap_at_one_k_point_ev": 1.588, "largest_force_left_ev_angstrom": 0.062, "structure_from_learned_potential": {"lattice_angstrom": [[9.567, 5.524, 0.0], [-9.567, 5.524, 0.0], [0.0, 0.0, 46.354]], "sites_fractional": [["Ga", 0.9966, 0.4991, 0.6035], ["Ga", 0.1665, 0.8385, 0.6058], ["Ga", 0.994, 0.9969, 0.6021], ["Ga", 0.1616, 0.3349, 0.6067], ["Ga", 0.3349, 0.6686, 0.6082], ["Ga", 0.3418, 0.1654, 0.6077], ["Ga", 0.4974, 0.4977, 0.6033], ["Ga", 0.6658, 0.8317, 0.6046], ["Ga", 0.5011, 0.9978, 0.6069], ["Ga", 0.6647, 0.3338, 0.6037], ["Ga", 0.8274, 0.6691, 0.6042], ["Ga", 0.8252, 0.1603, 0.6056], ["N", 0.1675, 0.6694, 0.5934], ["N", 0.3357, 0.9993, 0.5918], ["N", 0.1697, 0.168, 0.5946], ["N", 0.3279, 0.4997, 0.5924], ["N", 0.498, 0.8303, 0.5918], ["N", 0.497, 0.3313, 0.5901], ["N", 0.6613, 0.6651, 0.5901], ["N", 0.8297, 0.9988, 0.5897], ["N", 0.6635, 0.1658, 0.5915], ["N", 0.8326, 0.5035, 0.5908], ["N", 0.9989, 0.8316, 0.5906], ["N", 0.9945, 0.3292, 0.5918], ["Ga", 0.168, 0.6679, 0.5501], ["Ga", 0.3344, 0.0005, 0.5498], ["Ga", 0.1687, 0.1679, 0.5503], ["Ga", 0.3323, 0.5005, 0.5499], ["Ga", 0.4994, 0.8327, 0.5498], ["Ga", 0.4993, 0.3325, 0.5489], ["Ga", 0.666, 0.6668, 0.5486], ["Ga", 0.8322, 0.9998, 0.5485], ["Ga", 0.666, 0.166, 0.5495], ["Ga", 0.833, 0.5005, 0.549], ["Ga", 0.0002, 0.8325, 0.5488], ["Ga", 0.9991, 0.332, 0.5494], ["N", 0.0, 0.5, 0.5355], ["N", 0.1667, 0.8333, 0.5355], ["N", 0.0, 0.0, 0.5355], ["N", 0.1667, 0.3333, 0.5355], ["N", 0.3333, 0.6667, 0.5355], ["N", 0.3333, 0.1667, 0.5355], ["N", 0.5, 0.5, 0.5355], ["N", 0.6667, 0.8333, 0.5355], ["N", 0.5, 0.0, 0.5355], ["N", 0.6667, 0.3333, 0.5355], ["N", 0.8333, 0.6667, 0.5355], ["N", 0.8333, 0.1667, 0.5355], ["Ga", 0.0, 0.5, 0.4932], ["Ga", 0.1667, 0.8333, 0.4932], ["Ga", 0.0, 0.0, 0.4932], ["Ga", 0.1667, 0.3333, 0.4932], ["Ga", 0.3333, 0.6667, 0.4932], ["Ga", 0.3333, 0.1667, 0.4932], ["Ga", 0.5, 0.5, 0.4932], ["Ga", 0.6667, 0.8333, 0.4932], ["Ga", 0.5, 0.0, 0.4932], ["Ga", 0.6667, 0.3333, 0.4932], ["Ga", 0.8333, 0.6667, 0.4932], ["Ga", 0.8333, 0.1667, 0.4932], ["N", 0.1667, 0.6667, 0.4794], ["N", 0.3333, 1.0, 0.4794], ["N", 0.1667, 0.1667, 0.4794], ["N", 0.3333, 0.5, 0.4794], ["N", 0.5, 0.8333, 0.4794], ["N", 0.5, 0.3333, 0.4794], ["N", 0.6667, 0.6667, 0.4794], ["N", 0.8333, 1.0, 0.4794], ["N", 0.6667, 0.1667, 0.4794], ["N", 0.8333, 0.5, 0.4794], ["N", 0.0, 0.8333, 0.4794], ["N", 1.0, 0.3333, 0.4794], ["Ga", 0.1667, 0.6667, 0.4372], ["Ga", 0.3333, 1.0, 0.4372], ["Ga", 0.1667, 0.1667, 0.4372], ["Ga", 0.3333, 0.5, 0.4372], ["Ga", 0.5, 0.8333, 0.4372], ["Ga", 0.5, 0.3333, 0.4372], ["Ga", 0.6667, 0.6667, 0.4372], ["Ga", 0.8333, 1.0, 0.4372], ["Ga", 0.6667, 0.1667, 0.4372], ["Ga", 0.8333, 0.5, 0.4372], ["Ga", 0.0, 0.8333, 0.4372], ["Ga", 1.0, 0.3333, 0.4372], ["N", 0.0, 0.5, 0.4234], ["N", 0.1667, 0.8333, 0.4234], ["N", 0.0, 0.0, 0.4234], ["N", 0.1667, 0.3333, 0.4234], ["N", 0.3333, 0.6667, 0.4234], ["N", 0.3333, 0.1667, 0.4234], ["N", 0.5, 0.5, 0.4234], ["N", 0.6667, 0.8333, 0.4234], ["N", 0.5, 0.0, 0.4234], ["N", 0.6667, 0.3333, 0.4234], ["N", 0.8333, 0.6667, 0.4234], ["N", 0.8333, 0.1667, 0.4234], ["Ga", 0.0, 0.5, 0.3812], ["Ga", 0.1667, 0.8333, 0.3812], ["Ga", 0.0, 0.0, 0.3812], ["Ga", 0.1667, 0.3333, 0.3812], ["Ga", 0.3333, 0.6667, 0.3812], ["Ga", 0.3333, 0.1667, 0.3812], ["Ga", 0.5, 0.5, 0.3812], ["Ga", 0.6667, 0.8333, 0.3812], ["Ga", 0.5, 0.0, 0.3812], ["Ga", 0.6667, 0.3333, 0.3812], ["Ga", 0.8333, 0.6667, 0.3812], ["Ga", 0.8333, 0.1667, 0.3812], ["N", 0.1667, 0.6667, 0.3674], ["N", 0.3333, 1.0, 0.3674], ["N", 0.1667, 0.1667, 0.3674], ["N", 0.3333, 0.5, 0.3674], ["N", 0.5, 0.8333, 0.3674], ["N", 0.5, 0.3333, 0.3674], ["N", 0.6667, 0.6667, 0.3674], ["N", 0.8333, 1.0, 0.3674], ["N", 0.6667, 0.1667, 0.3674], ["N", 0.8333, 0.5, 0.3674], ["N", 0.0, 0.8333, 0.3674], ["N", 1.0, 0.3333, 0.3674], ["H", 0.3333, 1.0, 0.3454], ["H", 0.1667, 0.1667, 0.3454], ["H", 0.3333, 0.5, 0.3454], ["H", 0.5, 0.8333, 0.3454], ["H", 0.6667, 0.6667, 0.3454], ["H", 0.6667, 0.1667, 0.3454], ["H", 0.8333, 0.5, 0.3454], ["H", 0.0, 0.8333, 0.3454], ["H", 1.0, 0.3333, 0.3454], ["Ga", 0.0033, 0.5004, 0.002], ["Ga", 0.1736, 0.8421, 0.9971], ["Ga", 0.0017, 0.9979, 0.0062], ["Ga", 0.1702, 0.3367, 0.0003], ["Ga", 0.3366, 0.6697, 0.0006], ["Ga", 0.3434, 0.1671, 0.9998], ["Ga", 0.5026, 0.5004, 0.0002], ["Ga", 0.6705, 0.8296, 0.9989], ["Ga", 0.5098, 0.0029, 0.9997], ["Ga", 0.6708, 0.3311, 0.0022], ["Ga", 0.8319, 0.6599, 0.0001], ["Ga", 0.8368, 0.1665, 0.0018], ["N", 0.1688, 0.6739, 0.0134], ["N", 0.3397, 0.0006, 0.0134], ["N", 0.1716, 0.1671, 0.0123], ["N", 0.3368, 0.5011, 0.0142], ["N", 0.506, 0.8338, 0.0131], ["N", 0.5036, 0.3348, 0.0141], ["N", 0.6686, 0.6638, 0.0145], ["N", 0.8353, 0.9968, 0.0144], ["N", 0.6708, 0.1657, 0.0161], ["N", 0.8376, 0.4996, 0.0149], ["N", 0.0009, 0.8297, 0.0128], ["N", 0.005, 0.3334, 0.0148], ["Ga", 0.1673, 0.6684, 0.0556], ["Ga", 0.3343, 0.9995, 0.0555], ["Ga", 0.1689, 0.1684, 0.0562], ["Ga", 0.3344, 0.5008, 0.0561], ["Ga", 0.5011, 0.8337, 0.0555], ["Ga", 0.5008, 0.3341, 0.0561], ["Ga", 0.6667, 0.6663, 0.056], ["Ga", 0.8317, 0.9991, 0.0568], ["Ga", 0.6665, 0.1662, 0.0569], ["Ga", 0.8338, 0.4999, 0.0565], ["Ga", 0.0003, 0.8308, 0.0561], ["Ga", 0.0005, 0.3333, 0.0565], ["N", 0.0, 0.5, 0.0698], ["N", 0.1667, 0.8333, 0.0698], ["N", 0.0, 0.0, 0.0698], ["N", 0.1667, 0.3333, 0.0698], ["N", 0.3333, 0.6667, 0.0698], ["N", 0.3333, 0.1667, 0.0698], ["N", 0.5, 0.5, 0.0698], ["N", 0.6667, 0.8333, 0.0698], ["N", 0.5, 0.0, 0.0698], ["N", 0.6667, 0.3333, 0.0698], ["N", 0.8333, 0.6667, 0.0698], ["N", 0.8333, 0.1667, 0.0698], ["Ga", 0.0, 0.5, 0.1121], ["Ga", 0.1667, 0.8333, 0.1121], ["Ga", 0.0, 0.0, 0.1121], ["Ga", 0.1667, 0.3333, 0.1121], ["Ga", 0.3333, 0.6667, 0.1121], ["Ga", 0.3333, 0.1667, 0.1121], ["Ga", 0.5, 0.5, 0.1121], ["Ga", 0.6667, 0.8333, 0.1121], ["Ga", 0.5, 0.0, 0.1121], ["Ga", 0.6667, 0.3333, 0.1121], ["Ga", 0.8333, 0.6667, 0.1121], ["Ga", 0.8333, 0.1667, 0.1121], ["N", 0.1667, 0.6667, 0.1259], ["N", 0.3333, 1.0, 0.1259], ["N", 0.1667, 0.1667, 0.1259], ["N", 0.3333, 0.5, 0.1259], ["N", 0.5, 0.8333, 0.1259], ["N", 0.5, 0.3333, 0.1259], ["N", 0.6667, 0.6667, 0.1259], ["N", 0.8333, 1.0, 0.1259], ["N", 0.6667, 0.1667, 0.1259], ["N", 0.8333, 0.5, 0.1259], ["N", 0.0, 0.8333, 0.1259], ["N", 1.0, 0.3333, 0.1259], ["Ga", 0.1667, 0.6667, 0.1681], ["Ga", 0.3333, 1.0, 0.1681], ["Ga", 0.1667, 0.1667, 0.1681], ["Ga", 0.3333, 0.5, 0.1681], ["Ga", 0.5, 0.8333, 0.1681], ["Ga", 0.5, 0.3333, 0.1681], ["Ga", 0.6667, 0.6667, 0.1681], ["Ga", 0.8333, 1.0, 0.1681], ["Ga", 0.6667, 0.1667, 0.1681], ["Ga", 0.8333, 0.5, 0.1681], ["Ga", 0.0, 0.8333, 0.1681], ["Ga", 1.0, 0.3333, 0.1681], ["N", 0.0, 0.5, 0.1819], ["N", 0.1667, 0.8333, 0.1819], ["N", 0.0, 0.0, 0.1819], ["N", 0.1667, 0.3333, 0.1819], ["N", 0.3333, 0.6667, 0.1819], ["N", 0.3333, 0.1667, 0.1819], ["N", 0.5, 0.5, 0.1819], ["N", 0.6667, 0.8333, 0.1819], ["N", 0.5, 0.0, 0.1819], ["N", 0.6667, 0.3333, 0.1819], ["N", 0.8333, 0.6667, 0.1819], ["N", 0.8333, 0.1667, 0.1819], ["Ga", 0.0, 0.5, 0.2241], ["Ga", 0.1667, 0.8333, 0.2241], ["Ga", 0.0, 0.0, 0.2241], ["Ga", 0.1667, 0.3333, 0.2241], ["Ga", 0.3333, 0.6667, 0.2241], ["Ga", 0.3333, 0.1667, 0.2241], ["Ga", 0.5, 0.5, 0.2241], ["Ga", 0.6667, 0.8333, 0.2241], ["Ga", 0.5, 0.0, 0.2241], ["Ga", 0.6667, 0.3333, 0.2241], ["Ga", 0.8333, 0.6667, 0.2241], ["Ga", 0.8333, 0.1667, 0.2241], ["N", 0.1667, 0.6667, 0.2379], ["N", 0.3333, 1.0, 0.2379], ["N", 0.1667, 0.1667, 0.2379], ["N", 0.3333, 0.5, 0.2379], ["N", 0.5, 0.8333, 0.2379], ["N", 0.5, 0.3333, 0.2379], ["N", 0.6667, 0.6667, 0.2379], ["N", 0.8333, 1.0, 0.2379], ["N", 0.6667, 0.1667, 0.2379], ["N", 0.8333, 0.5, 0.2379], ["N", 0.0, 0.8333, 0.2379], ["N", 1.0, 0.3333, 0.2379], ["H", 0.3333, 1.0, 0.2599], ["H", 0.1667, 0.1667, 0.2599], ["H", 0.3333, 0.5, 0.2599], ["H", 0.5, 0.8333, 0.2599], ["H", 0.6667, 0.6667, 0.2599], ["H", 0.6667, 0.1667, 0.2599], ["H", 0.8333, 0.5, 0.2599], ["H", 0.0, 0.8333, 0.2599], ["H", 1.0, 0.3333, 0.2599], ["O", 0.0384, 0.1447, 0.8723], ["O", 0.9536, 0.82, 0.6861], ["O", 0.8399, 0.4635, 0.8122], ["O", 0.6945, 0.3188, 0.9637], ["Ge", 0.6708, 0.6491, 0.9458], ["Ge", 0.329, 0.5674, 0.8848], ["Ge", 0.1695, 0.5115, 0.948], ["O", 0.617, 0.6288, 0.8058], ["Mg", 0.1128, 0.3885, 0.7259], ["Mg", 0.4214, 0.0292, 0.678], ["Ge", 0.6871, 0.319, 0.8242], ["O", 0.0552, 0.0445, 0.724], ["Ge", 0.0823, 0.9411, 0.6635], ["Ge", 0.9513, 0.9828, 0.8507], ["Ge", 0.0012, 0.6425, 0.8183], ["O", 0.5316, 0.0268, 0.9606], ["O", 0.43, 0.9177, 0.8592], ["Mg", 0.3693, 0.8089, 0.8188], ["O", 0.3489, 0.0836, 0.8135], ["O", 0.3158, 0.0707, 0.7117], ["Ge", 0.0529, 0.5656, 0.8822], ["O", 0.8058, 0.6747, 0.6436], ["O", 0.3061, 0.8362, 0.6975], ["Ge", 0.2224, 0.6306, 0.7725], ["Ge", 0.6621, 0.9917, 0.6675], ["Mg", 0.8345, 0.2178, 0.881], ["Mg", 0.8404, 0.4622, 0.9395], ["O", 0.3863, 0.3312, 0.6882], ["O", 0.3335, 0.3853, 0.8179], ["O", 0.6173, 0.8315, 0.7432], ["Mg", 0.2949, 0.905, 0.7382], ["O", 0.4837, 0.6133, 0.8608], ["O", 0.304, 0.3947, 0.8978], ["Ge", 0.4615, 0.5718, 0.8222], ["O", 0.1898, 0.3666, 0.9602], ["O", 0.5719, 0.9414, 0.8132], ["Mg", 0.1098, 0.4336, 0.8306], ["O", 0.8708, 0.8737, 0.7614], ["O", 0.1843, 0.8892, 0.6451], ["O", 0.3448, 0.6239, 0.8102], ["Mg", 0.3353, 0.465, 0.6685], ["Ge", 0.6558, 0.4943, 0.7235], ["O", 0.6329, 0.3263, 0.7355], ["O", 0.9704, 0.2752, 0.8084], ["Mg", 0.8629, 0.6779, 0.8856], ["Ge", 0.7953, 0.806, 0.6674], ["O", 0.2218, 0.5875, 0.8596], ["Ge", 0.3522, 0.8492, 0.8933], ["O", 0.8083, 0.9713, 0.6878], ["O", 0.1661, 0.515, 0.9108], ["O", 0.3304, 0.21, 0.8594], ["O", 0.9522, 0.7493, 0.8012], ["O", 0.6922, 0.1992, 0.849], ["Ge", 0.6906, 0.1661, 0.9479], ["O", 0.4841, 0.049, 0.7538], ["O", 0.4375, 0.2917, 0.7787], ["O", 0.6864, 0.6563, 0.9089], ["O", 0.4776, 0.4693, 0.6425], ["O", 0.2287, 0.2984, 0.7296], ["Mg", 0.5775, 0.9478, 0.7697], ["Mg", 0.8808, 0.3469, 0.7833], ["Ge", 0.956, 0.5566, 0.7315], ["O", 0.9586, 0.9638, 0.6414], ["Mg", 0.3375, 0.3398, 0.9395], ["O", 0.1644, 0.5401, 0.6927], ["O", 0.4021, 0.1708, 0.6464], ["O", 0.9709, 0.488, 0.6435], ["O", 0.9806, 0.394, 0.8662], ["O", 0.3662, 0.1892, 0.96], ["O", 0.1745, 0.9453, 0.77], ["O", 0.1885, 0.7975, 0.8214], ["O", 0.6381, 0.107, 0.6917], ["Ge", 0.3417, 0.7119, 0.6839], ["O", 0.1738, 0.7505, 0.8946], ["O", 0.8252, 0.1463, 0.9633], ["Ge", 0.5611, 0.7125, 0.7153], ["O", 0.3108, 0.6615, 0.9617], ["O", 0.9209, 0.5602, 0.9058], ["O", 0.0984, 0.9854, 0.837], ["O", 0.1186, 0.6773, 0.7458], ["O", 0.1353, 0.3469, 0.648], ["Ge", 0.0483, 0.9875, 0.7585], ["O", 0.1684, 0.9049, 0.9596], ["Mg", 0.7807, 0.2797, 0.7088], ["O", 0.8014, 0.6167, 0.9608], ["Mg", 0.7757, 0.6947, 0.7802], ["O", 0.9303, 0.3918, 0.7439], ["O", 0.8118, 0.1285, 0.6447], ["O", 0.4332, 0.7419, 0.9014], ["Mg", 0.8162, 0.9669, 0.7316], ["O", 0.9635, 0.281, 0.6928], ["O", 0.3508, 0.8046, 0.773], ["Ge", 0.6095, 0.0112, 0.8472], ["O", 0.6618, 0.2355, 0.7904], ["O", 0.8209, 0.5935, 0.7431], ["O", 0.0798, 0.1188, 0.7847], ["O", 0.1457, 0.1179, 0.6737], ["O", 0.5361, 0.8277, 0.6883], ["O", 0.0818, 0.553, 0.7994], ["Ge", 0.3882, 0.2569, 0.8218], ["O", 0.2329, 0.4927, 0.7588], ["Ge", 0.2421, 0.1775, 0.7072], ["Mg", 0.8233, 0.5265, 0.6624], ["Mg", 0.3624, 0.4119, 0.7591], ["O", 0.6926, 0.8042, 0.9607], ["O", 0.8492, 0.9968, 0.8236], ["O", 0.7071, 0.9935, 0.8745], ["Mg", 0.9711, 0.1347, 0.667], ["O", 0.3855, 0.0019, 0.9129], ["O", 0.6924, 0.6948, 0.6976], ["O", 0.2202, 0.139, 0.9166], ["O", 0.5518, 0.5496, 0.7411], ["O", 0.9021, 0.4934, 0.6969], ["Ge", 0.2849, 0.0386, 0.9367], ["O", 0.676, 0.8357, 0.6445], ["O", 0.8495, 0.8383, 0.8715], ["Mg", 0.6511, 0.7866, 0.8833], ["O", 0.667, 0.3627, 0.6424], ["O", 0.5637, 0.3603, 0.8343], ["O", 0.3288, 0.641, 0.6483], ["Ge", 0.0434, 0.4233, 0.668], ["O", 0.9742, 0.6354, 0.8556], ["O", 0.6516, 0.4474, 0.6876], ["O", 0.3898, 0.5934, 0.7042], ["O", 0.7529, 0.2457, 0.9152], ["O", 0.0109, 0.4906, 0.9619], ["O", 0.5076, 0.5046, 0.9592], ["Ge", 0.1744, 0.939, 0.8093], ["Ge", 0.5118, 0.3457, 0.6607], ["Ge", 0.5305, 0.2144, 0.7639], ["O", 0.8074, 0.0901, 0.7654], ["Ge", 0.9212, 0.1124, 0.7939], ["Ge", 0.2161, 0.2156, 0.8828], ["O", 0.5107, 0.9716, 0.6457]]}, "structure_after_r2scan": {"lattice_angstrom": [[9.567, 5.524, 0.0], [-9.567, 5.524, 0.0], [0.0, 0.0, 46.354]], "sites_fractional": [["Ga", 0.9965, 0.4997, 0.6034], ["Ga", 0.1662, 0.8395, 0.6058], ["Ga", 0.994, 0.9976, 0.6023], ["Ga", 0.1615, 0.3357, 0.6068], ["Ga", 0.3348, 0.6693, 0.6081], ["Ga", 0.3421, 0.1662, 0.6076], ["Ga", 0.4968, 0.4979, 0.6033], ["Ga", 0.6656, 0.8321, 0.6046], ["Ga", 0.5009, 0.9985, 0.6067], ["Ga", 0.6646, 0.3346, 0.6036], ["Ga", 0.8275, 0.6697, 0.6042], ["Ga", 0.8254, 0.1611, 0.6055], ["N", 0.1674, 0.6702, 0.5934], ["N", 0.3356, 0.0001, 0.5917], ["N", 0.1696, 0.1688, 0.5944], ["N", 0.3277, 0.5004, 0.5922], ["N", 0.4981, 0.831, 0.5917], ["N", 0.497, 0.3319, 0.59], ["N", 0.6612, 0.6654, 0.5902], ["N", 0.8298, 0.9993, 0.5898], ["N", 0.6636, 0.1666, 0.5914], ["N", 0.8327, 0.5043, 0.5907], ["N", 0.9987, 0.8325, 0.5905], ["N", 0.9948, 0.3302, 0.5917], ["Ga", 0.168, 0.6681, 0.5502], ["Ga", 0.3345, 0.0006, 0.5499], ["Ga", 0.1687, 0.1681, 0.5505], ["Ga", 0.3322, 0.5005, 0.5499], ["Ga", 0.4994, 0.8328, 0.5499], ["Ga", 0.4993, 0.3326, 0.5489], ["Ga", 0.666, 0.6668, 0.5488], ["Ga", 0.8322, 0.9999, 0.5486], ["Ga", 0.666, 0.1661, 0.5496], ["Ga", 0.833, 0.5007, 0.549], ["Ga", 0.0001, 0.8325, 0.5489], ["Ga", 0.9991, 0.3321, 0.5495], ["N", 0.0, 0.5, 0.5355], ["N", 0.1667, 0.8333, 0.5355], ["N", 0.0, 0.0, 0.5355], ["N", 0.1667, 0.3333, 0.5355], ["N", 0.3333, 0.6667, 0.5355], ["N", 0.3333, 0.1667, 0.5355], ["N", 0.5, 0.5, 0.5355], ["N", 0.6667, 0.8333, 0.5355], ["N", 0.5, 0.0, 0.5355], ["N", 0.6667, 0.3333, 0.5355], ["N", 0.8333, 0.6667, 0.5355], ["N", 0.8333, 0.1667, 0.5355], ["Ga", 0.0, 0.5, 0.4932], ["Ga", 0.1667, 0.8333, 0.4932], ["Ga", 0.0, 0.0, 0.4932], ["Ga", 0.1667, 0.3333, 0.4932], ["Ga", 0.3333, 0.6667, 0.4932], ["Ga", 0.3333, 0.1667, 0.4932], ["Ga", 0.5, 0.5, 0.4932], ["Ga", 0.6667, 0.8333, 0.4932], ["Ga", 0.5, 0.0, 0.4932], ["Ga", 0.6667, 0.3333, 0.4932], ["Ga", 0.8333, 0.6667, 0.4932], ["Ga", 0.8333, 0.1667, 0.4932], ["N", 0.1667, 0.6667, 0.4794], ["N", 0.3333, 1.0, 0.4794], ["N", 0.1667, 0.1667, 0.4794], ["N", 0.3333, 0.5, 0.4794], ["N", 0.5, 0.8333, 0.4794], ["N", 0.5, 0.3333, 0.4794], ["N", 0.6667, 0.6667, 0.4794], ["N", 0.8333, 1.0, 0.4794], ["N", 0.6667, 0.1667, 0.4794], ["N", 0.8333, 0.5, 0.4794], ["N", 0.0, 0.8333, 0.4794], ["N", 1.0, 0.3333, 0.4794], ["Ga", 0.1667, 0.6667, 0.4372], ["Ga", 0.3333, 1.0, 0.4372], ["Ga", 0.1667, 0.1667, 0.4372], ["Ga", 0.3333, 0.5, 0.4372], ["Ga", 0.5, 0.8333, 0.4372], ["Ga", 0.5, 0.3333, 0.4372], ["Ga", 0.6667, 0.6667, 0.4372], ["Ga", 0.8333, 1.0, 0.4372], ["Ga", 0.6667, 0.1667, 0.4372], ["Ga", 0.8333, 0.5, 0.4372], ["Ga", 0.0, 0.8333, 0.4372], ["Ga", 1.0, 0.3333, 0.4372], ["N", 0.0, 0.5, 0.4234], ["N", 0.1667, 0.8333, 0.4234], ["N", 0.0, 0.0, 0.4234], ["N", 0.1667, 0.3333, 0.4234], ["N", 0.3333, 0.6667, 0.4234], ["N", 0.3333, 0.1667, 0.4234], ["N", 0.5, 0.5, 0.4234], ["N", 0.6667, 0.8333, 0.4234], ["N", 0.5, 0.0, 0.4234], ["N", 0.6667, 0.3333, 0.4234], ["N", 0.8333, 0.6667, 0.4234], ["N", 0.8333, 0.1667, 0.4234], ["Ga", 0.0, 0.5, 0.3812], ["Ga", 0.1667, 0.8333, 0.3812], ["Ga", 0.0, 0.0, 0.3812], ["Ga", 0.1667, 0.3333, 0.3812], ["Ga", 0.3333, 0.6667, 0.3812], ["Ga", 0.3333, 0.1667, 0.3812], ["Ga", 0.5, 0.5, 0.3812], ["Ga", 0.6667, 0.8333, 0.3812], ["Ga", 0.5, 0.0, 0.3812], ["Ga", 0.6667, 0.3333, 0.3812], ["Ga", 0.8333, 0.6667, 0.3812], ["Ga", 0.8333, 0.1667, 0.3812], ["N", 0.1667, 0.6667, 0.3674], ["N", 0.3333, 1.0, 0.3674], ["N", 0.1667, 0.1667, 0.3674], ["N", 0.3333, 0.5, 0.3674], ["N", 0.5, 0.8333, 0.3674], ["N", 0.5, 0.3333, 0.3674], ["N", 0.6667, 0.6667, 0.3674], ["N", 0.8333, 1.0, 0.3674], ["N", 0.6667, 0.1667, 0.3674], ["N", 0.8333, 0.5, 0.3674], ["N", 0.0, 0.8333, 0.3674], ["N", 1.0, 0.3333, 0.3674], ["H", 0.3333, 1.0, 0.3454], ["H", 0.1667, 0.1667, 0.3454], ["H", 0.3333, 0.5, 0.3454], ["H", 0.5, 0.8333, 0.3454], ["H", 0.6667, 0.6667, 0.3454], ["H", 0.6667, 0.1667, 0.3454], ["H", 0.8333, 0.5, 0.3454], ["H", 0.0, 0.8333, 0.3454], ["H", 1.0, 0.3333, 0.3454], ["Ga", 0.0022, 0.501, 0.0017], ["Ga", 0.1717, 0.8427, 0.9969], ["Ga", 0.001, 0.9982, 0.0054], ["Ga", 0.1689, 0.3368, 1.0], ["Ga", 0.3353, 0.6697, 0.0001], ["Ga", 0.342, 0.1675, 0.9994], ["Ga", 0.5008, 0.5003, 0.9999], ["Ga", 0.6692, 0.83, 0.9985], ["Ga", 0.5084, 0.003, 0.9993], ["Ga", 0.6694, 0.3311, 0.0017], ["Ga", 0.8299, 0.6598, 0.9997], ["Ga", 0.8358, 0.1669, 0.0013], ["N", 0.168, 0.6744, 0.0132], ["N", 0.3387, 0.0011, 0.0132], ["N", 0.1706, 0.1676, 0.0123], ["N", 0.3355, 0.5013, 0.0141], ["N", 0.5047, 0.834, 0.0129], ["N", 0.5026, 0.335, 0.0138], ["N", 0.6671, 0.664, 0.0143], ["N", 0.8344, 0.9971, 0.0141], ["N", 0.6698, 0.1661, 0.0158], ["N", 0.8362, 0.4997, 0.0147], ["N", 0.9992, 0.8296, 0.0127], ["N", 0.0038, 0.3339, 0.0146], ["Ga", 0.1672, 0.6685, 0.0554], ["Ga", 0.3343, 0.9996, 0.0554], ["Ga", 0.1687, 0.1685, 0.0561], ["Ga", 0.3343, 0.5008, 0.0559], ["Ga", 0.5009, 0.8338, 0.0553], ["Ga", 0.5007, 0.3342, 0.0559], ["Ga", 0.6665, 0.6662, 0.0559], ["Ga", 0.8317, 0.9992, 0.0565], ["Ga", 0.6664, 0.1662, 0.0567], ["Ga", 0.8337, 0.4999, 0.0563], ["Ga", 0.0, 0.8308, 0.056], ["Ga", 0.0004, 0.3334, 0.0563], ["N", 0.0, 0.5, 0.0698], ["N", 0.1667, 0.8333, 0.0698], ["N", 0.0, 0.0, 0.0698], ["N", 0.1667, 0.3333, 0.0698], ["N", 0.3333, 0.6667, 0.0698], ["N", 0.3333, 0.1667, 0.0698], ["N", 0.5, 0.5, 0.0698], ["N", 0.6667, 0.8333, 0.0698], ["N", 0.5, 0.0, 0.0698], ["N", 0.6667, 0.3333, 0.0698], ["N", 0.8333, 0.6667, 0.0698], ["N", 0.8333, 0.1667, 0.0698], ["Ga", 0.0, 0.5, 0.1121], ["Ga", 0.1667, 0.8333, 0.1121], ["Ga", 0.0, 0.0, 0.1121], ["Ga", 0.1667, 0.3333, 0.1121], ["Ga", 0.3333, 0.6667, 0.1121], ["Ga", 0.3333, 0.1667, 0.1121], ["Ga", 0.5, 0.5, 0.1121], ["Ga", 0.6667, 0.8333, 0.1121], ["Ga", 0.5, 0.0, 0.1121], ["Ga", 0.6667, 0.3333, 0.1121], ["Ga", 0.8333, 0.6667, 0.1121], ["Ga", 0.8333, 0.1667, 0.1121], ["N", 0.1667, 0.6667, 0.1259], ["N", 0.3333, 1.0, 0.1259], ["N", 0.1667, 0.1667, 0.1259], ["N", 0.3333, 0.5, 0.1259], ["N", 0.5, 0.8333, 0.1259], ["N", 0.5, 0.3333, 0.1259], ["N", 0.6667, 0.6667, 0.1259], ["N", 0.8333, 1.0, 0.1259], ["N", 0.6667, 0.1667, 0.1259], ["N", 0.8333, 0.5, 0.1259], ["N", 0.0, 0.8333, 0.1259], ["N", 1.0, 0.3333, 0.1259], ["Ga", 0.1667, 0.6667, 0.1681], ["Ga", 0.3333, 1.0, 0.1681], ["Ga", 0.1667, 0.1667, 0.1681], ["Ga", 0.3333, 0.5, 0.1681], ["Ga", 0.5, 0.8333, 0.1681], ["Ga", 0.5, 0.3333, 0.1681], ["Ga", 0.6667, 0.6667, 0.1681], ["Ga", 0.8333, 1.0, 0.1681], ["Ga", 0.6667, 0.1667, 0.1681], ["Ga", 0.8333, 0.5, 0.1681], ["Ga", 0.0, 0.8333, 0.1681], ["Ga", 1.0, 0.3333, 0.1681], ["N", 0.0, 0.5, 0.1819], ["N", 0.1667, 0.8333, 0.1819], ["N", 0.0, 0.0, 0.1819], ["N", 0.1667, 0.3333, 0.1819], ["N", 0.3333, 0.6667, 0.1819], ["N", 0.3333, 0.1667, 0.1819], ["N", 0.5, 0.5, 0.1819], ["N", 0.6667, 0.8333, 0.1819], ["N", 0.5, 0.0, 0.1819], ["N", 0.6667, 0.3333, 0.1819], ["N", 0.8333, 0.6667, 0.1819], ["N", 0.8333, 0.1667, 0.1819], ["Ga", 0.0, 0.5, 0.2241], ["Ga", 0.1667, 0.8333, 0.2241], ["Ga", 0.0, 0.0, 0.2241], ["Ga", 0.1667, 0.3333, 0.2241], ["Ga", 0.3333, 0.6667, 0.2241], ["Ga", 0.3333, 0.1667, 0.2241], ["Ga", 0.5, 0.5, 0.2241], ["Ga", 0.6667, 0.8333, 0.2241], ["Ga", 0.5, 0.0, 0.2241], ["Ga", 0.6667, 0.3333, 0.2241], ["Ga", 0.8333, 0.6667, 0.2241], ["Ga", 0.8333, 0.1667, 0.2241], ["N", 0.1667, 0.6667, 0.2379], ["N", 0.3333, 1.0, 0.2379], ["N", 0.1667, 0.1667, 0.2379], ["N", 0.3333, 0.5, 0.2379], ["N", 0.5, 0.8333, 0.2379], ["N", 0.5, 0.3333, 0.2379], ["N", 0.6667, 0.6667, 0.2379], ["N", 0.8333, 1.0, 0.2379], ["N", 0.6667, 0.1667, 0.2379], ["N", 0.8333, 0.5, 0.2379], ["N", 0.0, 0.8333, 0.2379], ["N", 1.0, 0.3333, 0.2379], ["H", 0.3333, 1.0, 0.2599], ["H", 0.1667, 0.1667, 0.2599], ["H", 0.3333, 0.5, 0.2599], ["H", 0.5, 0.8333, 0.2599], ["H", 0.6667, 0.6667, 0.2599], ["H", 0.6667, 0.1667, 0.2599], ["H", 0.8333, 0.5, 0.2599], ["H", 0.0, 0.8333, 0.2599], ["H", 1.0, 0.3333, 0.2599], ["O", 0.0282, 0.1433, 0.8726], ["O", 0.9541, 0.8234, 0.6861], ["O", 0.8336, 0.4668, 0.8126], ["O", 0.6911, 0.3178, 0.9633], ["Ge", 0.6658, 0.6487, 0.9456], ["Ge", 0.3212, 0.5678, 0.8847], ["Ge", 0.1657, 0.5102, 0.9477], ["O", 0.6068, 0.6321, 0.805], ["Mg", 0.1101, 0.3898, 0.7261], ["Mg", 0.4224, 0.0306, 0.6782], ["Ge", 0.6817, 0.3211, 0.8244], ["O", 0.0544, 0.0493, 0.7238], ["Ge", 0.0842, 0.9454, 0.664], ["Ge", 0.9411, 0.9819, 0.8506], ["Ge", 0.9943, 0.6465, 0.8179], ["O", 0.5301, 0.0253, 0.9602], ["O", 0.4226, 0.9178, 0.8592], ["Mg", 0.3618, 0.8122, 0.8184], ["O", 0.34, 0.0854, 0.8132], ["O", 0.3114, 0.0693, 0.7111], ["Ge", 0.0446, 0.5679, 0.8817], ["O", 0.8067, 0.6772, 0.6434], ["O", 0.3046, 0.8367, 0.6971], ["Ge", 0.2176, 0.6333, 0.7723], ["Ge", 0.6615, 0.9931, 0.6674], ["Mg", 0.8314, 0.2182, 0.8802], ["Mg", 0.8366, 0.463, 0.9393], ["O", 0.3877, 0.332, 0.6886], ["O", 0.3274, 0.3878, 0.8169], ["O", 0.6139, 0.8343, 0.7428], ["Mg", 0.2917, 0.9058, 0.7379], ["O", 0.4747, 0.6135, 0.8607], ["O", 0.2974, 0.3945, 0.8975], ["Ge", 0.4526, 0.5737, 0.822], ["O", 0.1856, 0.3647, 0.9598], ["O", 0.5642, 0.9434, 0.8132], ["Mg", 0.1071, 0.4403, 0.8299], ["O", 0.865, 0.873, 0.76], ["O", 0.1824, 0.8912, 0.6448], ["O", 0.3341, 0.6245, 0.8105], ["Mg", 0.3339, 0.4647, 0.6689], ["Ge", 0.6535, 0.4948, 0.7234], ["O", 0.6289, 0.3266, 0.7353], ["O", 0.9688, 0.2803, 0.8078], ["Mg", 0.8513, 0.6751, 0.8846], ["Ge", 0.7958, 0.8083, 0.6675], ["O", 0.2149, 0.5909, 0.8598], ["Ge", 0.3444, 0.8486, 0.8933], ["O", 0.8074, 0.9732, 0.6876], ["O", 0.1602, 0.5146, 0.9107], ["O", 0.3214, 0.2133, 0.8587], ["O", 0.9428, 0.7517, 0.801], ["O", 0.6873, 0.2001, 0.8488], ["Ge", 0.6885, 0.1654, 0.9475], ["O", 0.4807, 0.051, 0.7536], ["O", 0.4339, 0.2938, 0.7784], ["O", 0.6772, 0.6541, 0.9086], ["O", 0.4734, 0.4669, 0.6422], ["O", 0.2291, 0.3033, 0.7293], ["Mg", 0.5726, 0.9483, 0.7695], ["Mg", 0.8788, 0.3545, 0.7835], ["Ge", 0.954, 0.5581, 0.7311], ["O", 0.9601, 0.9664, 0.6416], ["Mg", 0.3333, 0.3391, 0.9386], ["O", 0.1644, 0.5412, 0.6924], ["O", 0.4027, 0.1723, 0.6461], ["O", 0.9694, 0.4881, 0.6432], ["O", 0.9734, 0.3972, 0.8656], ["O", 0.3617, 0.1892, 0.9596], ["O", 0.1675, 0.9448, 0.7699], ["O", 0.1806, 0.7998, 0.8208], ["O", 0.638, 0.1092, 0.6914], ["Ge", 0.3403, 0.7121, 0.6837], ["O", 0.1662, 0.7516, 0.8949], ["O", 0.8247, 0.1483, 0.9628], ["Ge", 0.5606, 0.7152, 0.715], ["O", 0.3086, 0.6593, 0.9613], ["O", 0.9115, 0.5601, 0.9053], ["O", 0.0888, 0.9844, 0.8376], ["O", 0.1171, 0.6793, 0.7448], ["O", 0.1335, 0.3483, 0.6478], ["Ge", 0.0422, 0.9875, 0.7581], ["O", 0.1634, 0.9059, 0.9596], ["Mg", 0.7797, 0.28, 0.7091], ["O", 0.7971, 0.6169, 0.9605], ["Mg", 0.7669, 0.6961, 0.7796], ["O", 0.9277, 0.3937, 0.7438], ["O", 0.8114, 0.1303, 0.6445], ["O", 0.4267, 0.7425, 0.9013], ["Mg", 0.8124, 0.9708, 0.7313], ["O", 0.9621, 0.2818, 0.6929], ["O", 0.3472, 0.807, 0.7727], ["Ge", 0.6025, 0.0123, 0.8472], ["O", 0.6591, 0.2397, 0.7903], ["O", 0.8192, 0.5945, 0.7424], ["O", 0.0733, 0.1176, 0.7846], ["O", 0.1469, 0.1226, 0.6737], ["O", 0.5347, 0.8287, 0.6877], ["O", 0.0733, 0.556, 0.7985], ["Ge", 0.3817, 0.2595, 0.8212], ["O", 0.2305, 0.4968, 0.7586], ["Ge", 0.2411, 0.1795, 0.7075], ["Mg", 0.8228, 0.528, 0.6623], ["Mg", 0.3613, 0.4176, 0.759], ["O", 0.6875, 0.804, 0.9602], ["O", 0.8422, 0.0001, 0.8234], ["O", 0.7002, 0.993, 0.8743], ["Mg", 0.9702, 0.1365, 0.6671], ["O", 0.3797, 0.0022, 0.9129], ["O", 0.6903, 0.696, 0.697], ["O", 0.2141, 0.1381, 0.9161], ["O", 0.5519, 0.5528, 0.741], ["O", 0.9028, 0.4945, 0.6964], ["Ge", 0.2783, 0.0387, 0.9363], ["O", 0.6772, 0.8378, 0.6442], ["O", 0.8379, 0.8362, 0.871], ["Mg", 0.6415, 0.7869, 0.8834], ["O", 0.6666, 0.3664, 0.6419], ["O", 0.5566, 0.3605, 0.8342], ["O", 0.3285, 0.6419, 0.648], ["Ge", 0.0413, 0.4242, 0.6682], ["O", 0.9688, 0.64, 0.8553], ["O", 0.6522, 0.4499, 0.6875], ["O", 0.3898, 0.5947, 0.7039], ["O", 0.7486, 0.2437, 0.9148], ["O", 0.0076, 0.4911, 0.9617], ["O", 0.5034, 0.5033, 0.9589], ["Ge", 0.1657, 0.942, 0.8092], ["Ge", 0.5114, 0.3468, 0.6609], ["Ge", 0.5273, 0.2162, 0.7639], ["O", 0.8037, 0.0919, 0.7652], ["Ge", 0.9173, 0.1163, 0.7938], ["Ge", 0.2069, 0.2153, 0.8824], ["O", 0.511, 0.9736, 0.6454]]}, "definitions": "The barrier for holes is the channel's valence edge less the insulator's, and that for electrons is the insulator's conduction edge less the channel's. By our own rule, the glass's valence edge passes over one filled level for every 20 anions, which in oxides usually puts it 0.2 to 0.7 eV under the highest, and with nitrogen can put it further. Its conduction edge passes over up to as many empty levels that are spread over fewer than ten atoms.", "notes_on_the_results": {"known_limit": "Against 12 measured cases on GaN and SiC, ten of this method's conduction edges were within about 0.8 eV, as often high as low. MgO's was about 3 eV too low, and that of an oxide of Al and Ti 1.5 eV too high. So a change in the barrier for electrons between insulators was no better than predicting none. "}, "run_times": ["r²SCAN and HSE06 on the channel's crystal (4 atoms): 11 s on 16 vCPUs (Intel Xeon).", "melt, quench and vibrations of the glass with PET-MAD, 6 runs (117 atoms): 1,031 to 1,097 s each on 4 vCPUs (Intel Xeon).", "r²SCAN relaxation of the glass in the DFT code, 6 runs (117 atoms): 153 to 381 s each on 16 vCPUs (AMD EPYC, Intel Xeon).", "levels of the glass in the DFT code, once with HSE06 and twice with dielectric-dependent PBE0, 6 runs (117 atoms): 289 to 491 s each on 16 vCPUs (AMD EPYC).", "melt and quench of the insulator on the channel with PET-MAD, 10 runs (302 atoms): 1,210 to 2,811 s each on 16 vCPUs (AMD EPYC).", "r²SCAN relaxation of the stack in the DFT code, 10 runs (392 atoms): 308 to 694 s each on 16 vCPUs (AMD EPYC, Intel Xeon)."]}